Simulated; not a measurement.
{"formula": "CoInSn2Te", "space_group": "P4/mmm", "property": "optical response and colour of a metal", "method": {"name": "r²SCAN+rVV10", "program": "dft", "known_error": "In our tests on 21 metals, its reflectance near 633 nm missed the measured one by 4 percentage points in the median, but by 19 to 28 in copper, TiN and AuAl₂, and in an earlier test by 38 in VN."}, "notes": ["The spectrum is that of independent particles, without local fields or spin–orbit coupling. The free electrons' damping isn't calculated, but taken as 0.1 eV. The transitions between bands are smeared by 0.1 eV, and their lifetimes, which would smooth peaks and dips, are left out.", "A reflectance is a flat surface's at normal incidence, and the colour is that of its mirror reflection in daylight. They and ε are means over polarisations. The film is free-standing and has that mean ε, and the sunlight is AM1.5G. The sphere is far smaller than the wavelength, and a value for a range is a mean over photon energy.", "The remaining notes are on the crystal's structure and ground state.", "r²SCAN puts the magnetic metals Cr, Fe and Co too low in energy beside many of their compounds, so this crystal's energy above the hull may be too high."], "caution": "Some of these results are doubtful; see the notes after them.", "values": {"unscreened_plasma_energy_of_free_electrons_eV": null, "polarisation_of_plasmon_and_onset": "none, as they are those of the mean ε", "lowest_plasmon_eV": null, "interband_onset_eV": null, "reflectance_percent": {"450 nm": 62, "550 nm": 61, "633 nm": 57, "650 nm": 57}, "permittivity_at_633_nm": {"ε1": 26, "ε2": 33}, "interband_ε2": {"0.5 eV": 7.5, "0.75 eV": 7.6, "1 eV": 11, "1.25 eV": 19, "1.5 eV": 21, "2 eV": 34, "3 eV": 25, "5 eV": 5.9}, "colour_CIELAB": {"L*": 82, "a*": -2, "b*": -2, "C*": 3}, "sunlight_absorbed_by_an_opaque_piece_percent": 44, "daylight_through_a_10_nm_film_percent": 10, "width_of_hyperbolic_range_eV": 0.0, "absorption_of_a_small_sphere_in_water_um2_per_um3": {"400 to 700 nm": 7.0, "700 to 1350 nm": 1.8}, "mean_interband_ε2_from_800_to_2500_nm": 14}, "structure": {"cell": {"a": 4.908, "c": 5.029}, "sites": [["Co", "1a", 0, 0, 0], ["In", "1b", 0, 0, 0.5], ["Sn", "2f", 0, 0.5, 0], ["Te", "1d", 0.5, 0.5, 0.5]], "relaxed_in": "r²SCAN+rVV10", "starting_structure": "a calculated one from the Alexandria database"}, "ground_state": {"method": "r²SCAN+rVV10", "program": "dft", "energy_above_hull_meV_per_atom": 113, "magnetic_order": "none"}, "notes_on_the_results": {"notes": ["In this method it is a semimetal, whose few free carriers depend on how the Fermi level is smeared. Their plasma energy comes out about 1.4 eV (1.3 across c and 1.6 along c), which is too rough to count as a value, and the plasmon gets none either.", "Up to 8 eV, the mean ε₂ of the transitions between bands has a local peak of 42 at 2.4 eV. It is already over 1 at 0.3 eV, the lowest energy that is looked at, so no onset is given.", "At 633 nm, depending on the polarisation, it reflects 56% across c and 60% along c, a contrast of 4 points.", "The absorption of a small sphere of it in water has no strong, clear peak between 0.5 and 5 eV, but rises to 66 μm² per μm³ by 5 eV. The sphere's plasmon needs ε₁ near −3.5 and a small ε₂.", "From 2.42 eV to 2.54 eV, ε₁ is negative for one polarisation and positive for another. But to count as hyperbolic it has to be larger in size than ε₂ in both, and no such range is 0.05 eV wide. Within that stretch it comes nearest at 2.49 eV, where ε is 5.1 + 44i across c and −4.0 + 40i along c."]}, "run_times": {"this_property": ["r²SCAN+rVV10 single point with independent-particle optics (5 atoms, 490 k-points, 245-point k-mesh for the optics, 78 bands, k·p interpolation between the k-points): 48 s on 4 vCPUs (Intel Xeon)."]}}